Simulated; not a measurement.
{"formula": "CuP2", "space_group": "P2_1/c", "property": "electric field gradients and quadrupole couplings", "method": {"name": "r²SCAN", "program": "dft", "known_error": "In our tests on 74 crystals, 83 quadrupole couplings of various elements lay typically 10% from the measured ones, and within 25% four times in five, though small ones can be far off."}, "notes": ["The gradients are for atoms at rest. Vzz is the tensor's principal value of largest size. A coupling is the size of eQVzz/h, for the isotope's tabulated quadrupole moment Q (Stone, IAEA, INDC(NDS)-0833, 2021). A site's number counts its element's sites in the structure's order."], "structure": {"cell": {"a": 5.769, "b": 4.792, "c": 7.507, "beta": 112.52}, "sites": [["Cu", "4e", 0.1459, 0.0399, 0.42], ["P", "4e", 0.2448, 0.7202, 0.6996], ["P", "4e", 0.4072, 0.1164, 0.0807]], "relaxed_in": "r²SCAN", "starting_structure": "a measured one from the Crystallography Open Database"}, "values": {"sites": {"Cu": {"Vzz_1e21_V_per_m2": 4.23, "asymmetry": 0.48, "Vzz_axis": "at 84° to its shortest bond (to P)", "isotope": "63Cu", "quadrupole_coupling_size_MHz": 22.5, "highest_NQR_line_MHz": 11.7}, "P1": {"Vzz_1e21_V_per_m2": -8.73, "asymmetry": 0.78}, "P2": {"Vzz_1e21_V_per_m2": -8.33, "asymmetry": 0.2}}}, "ground_state": {"method": "r²SCAN", "program": "dft", "energy_above_hull_meV_per_atom": 0, "magnetic_order": "none"}, "notes_on_the_results": {"notes": ["By Löwdin's projections, Cu's d orbitals hold 9.75 electrons, and dxy + dx²−y² − (dxz + dyz)/2 − dz² is 0.00, with z along the axis of Vzz. These counts move charge from anions to cations, so they compare only between sites with like neighbours, and to about 0.03 electron. A positive imbalance makes Vzz more positive, but uneven p orbitals, which aren't counted, often outweigh it.", "The remaining notes are on the crystal's structure and ground state.", "At its size, the gap in r²SCAN is typically 20 to 40% too narrow, by our tests, and can be under half the real one."]}, "run_times": {"this_property": ["r²SCAN single point with electric field gradients (12 atoms, 200 k-points): 14 s on 4 vCPUs (AMD EPYC).", "r²SCAN single point (12 atoms, 200 k-points): 27 s on 4 vCPUs (AMD EPYC).", "Together these used 2.7 vCPU-minutes."]}}